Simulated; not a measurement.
{"formula": "C5H18CeClO10", "space_group": "P-1", "property": "refractive index and optical absorption", "method": {"name": "r²SCAN+rVV10 by independent particles, moved to HSE06's gap, without excitons, local fields, phonons or spin–orbit coupling", "program": "dft", "known_error": "We have no test on magnets, and in our tests on 54 other crystals with direct gaps over 1.2 eV, it missed the refractive index measured below the gap by 3% on average."}, "notes": ["Spin–orbit coupling, which is left out, splits a partly filled f shell, and may change the gap and this spectrum markedly.", "The onsets share the error of HSE06's gap. We have no test on such magnets, and in our tests on 44 magnetic insulators of 3d metals HSE06 missed the measured gap by 0.7 eV on average.", "Coordinates of k are in the reciprocal axes of the conventional cell.", "The remaining notes are on the crystal's structure and ground state.", "r²SCAN leaves the 4f electron of trivalent Ce at the Fermi level, which can make an insulator a metal. A partly filled 4f shell has several states in r²SCAN, and a calculation can end in one that is up to 0.1 eV per atom above the lowest.", "r²SCAN+rVV10 can choose the wrong magnetic order, or give one to a crystal that really has none."], "caution": "Some of these results are doubtful; see the notes after them.", "values": {"refractive_index_at_long_wavelengths": 1.53, "electronic_permittivity": 2.34, "refractive_index_at_589_nm": 1.54, "refractive_index_at_589_nm_by_polarisation": {"at 13° from b": 1.51, "at 13° from a": 1.53, "at 37° from c": 1.57}, "birefringence_at_long_wavelengths": 0.058, "birefringence_at_589_nm": 0.061, "abbe_number": 87, "onset_of_direct_absorption_at_1_per_μm_eV": 4.47, "onset_above_band_gap_eV": 0.0, "onset_of_direct_absorption_at_10_per_μm_eV": 9.07, "direct_absorption_at_589_nm_per_μm": 0, "efficiency_of_an_ideal_solar_cell_0.5_μm_thick_by_direct_absorption_percent": 0.0}, "structure": {"cell": {"a": 7.839, "b": 8.603, "c": 10.346, "alpha": 110.27, "beta": 95.92, "gamma": 103.27}, "sites": [["Ce", "2i", 0.0247, 0.0732, 0.2128], ["H", "2i", 0.0274, 0.4997, 0.2669], ["H", "2i", 0.0447, 0.2421, 0.6987], ["H", "2i", 0.0213, 0.338, 0.5147], ["H", "2i", 0.1189, 0.4399, 0.9174], ["H", "2i", 0.1976, 0.6601, 0.3328], ["H", "2i", 0.2063, 0.4197, 0.4865], ["H", "2i", 0.2313, 0.2029, 0.6898], ["H", "2i", 0.2658, 0.5786, 0.0796], ["H", "2i", 0.3001, 0.7887, 0.6592], ["H", "2i", 0.3183, 0.9383, 0.3252], ["H", "2i", 0.3347, 0.0996, 0.4595], ["H", "2i", 0.3454, 0.9843, 0.6837], ["H", "2i", 0.3179, 0.5608, 0.7857], ["H", "2i", 0.4293, 0.6495, 0.4999], ["H", "2i", 0.433, 0.4777, 0.8876], ["H", "2i", 0.4493, 0.2175, 0.9209], ["H", "2i", 0.486, 0.6355, 0.6441], ["H", "2i", 0.4466, 0.8582, 0.9655], ["C", "2i", 0.1272, 0.7059, 0.9794], ["C", "2i", 0.2169, 0.566, 0.9727], ["C", "2i", 0.3277, 0.213, 0.0932], ["C", "2i", 0.3707, 0.5805, 0.8939], ["C", "2i", 0.4919, 0.2437, 0.0322], ["O", "2i", 0.0564, 0.7048, 0.8622], ["O", "2i", 0.0711, 0.6218, 0.3335], ["O", "2i", 0.0998, 0.3196, 0.4462], ["O", "2i", 0.1159, 0.1669, 0.7136], ["O", "2i", 0.1304, 0.8164, 0.0972], ["O", "2i", 0.1868, 0.0996, 0.0116], ["O", "2i", 0.2666, 0.8954, 0.7051], ["O", "2i", 0.2697, 0.0354, 0.3625], ["O", "2i", 0.3284, 0.2886, 0.2216], ["O", "2i", 0.381, 0.6157, 0.5725], ["Cl", "2i", 0.4922, 0.7684, 0.3431]], "relaxed_in": "r²SCAN+rVV10", "starting_structure": "a measured one from the Crystallography Open Database"}, "ground_state": {"method": "r²SCAN+rVV10", "program": "dft", "energy_above_hull_meV_per_atom": 47, "magnetic_order": "ferromagnetic", "kind_of_order_is_decided_in_this_method": false}, "notes_on_the_results": {"notes": ["Every transition is moved up by 3.41 eV, which makes the least direct gap 4.47 eV, as in HSE06. That is also its band gap.", "The transition across r²SCAN+rVV10's least direct gap, at the zone-boundary point k = (0, 0.5, −0.5), is forbidden or nearly so: its Kane energy 2|p|²/m is under 0.01 eV. No transition at that point up to 3.0 eV higher has a mean Kane energy of 1 eV.", "Some polarisation reaches 1 per μm at 4.47 eV, but from 6.68 to 7.40 eV none does, and only at 8.23 eV do they all. The first polarisation lies nearly perpendicular to the ab plane and the last at 36° from a, 53° apart. In between, the strongest absorption falls back to 0.00 per μm, at 4.72 eV.", "Up to 11 eV, the mean ε₂, smoothed by 0.1 eV, has a peak of 1.7 at 10.3 eV.", "The shift exceeds the gap that it corrects, so the strength of the absorption near the edge is uncertain. Where that absorption is strong, the index is uncertain too, even at long wavelengths. In a magnet one shift for all transitions is crude, and those within an ion's own shell, which colour many such crystals, are missing. Local fields would lower the index and the absorption most for light polarised perpendicular to its chains. r²SCAN+rVV10 misplaces the f levels of Ce, so the transitions from or to them are unreliable.", "A weaker band lies below the main absorption, and the onset at 1 per μm may be either's.", "The remaining notes are on the crystal's structure and ground state.", "The magnetic order is undecided, since the lowest states are too close to rank with confidence.", "Beside the open 4f shell of trivalent Ce, the gap in r²SCAN+rVV10 usually opens at the 4f levels, and one of this size was typically a third of HSE06's in our tests."]}, "run_times": {"this_property": ["HSE06 single point with band energies (70 atoms, 12 k-points, bands at 6 k-points, spin-polarised): 16 min on 32 vCPUs (AMD EPYC).", "r²SCAN+rVV10 single point with independent-particle optics, 2 runs (70 atoms, 90 k-points, spin-polarised): 12 min (1 k-point for the optics, 106 empty bands) and 40 min (183 empty bands, k·p interpolation between the k-points) on 16 vCPUs (AMD EPYC).", "Together these used 22 vCPU-hours."]}}